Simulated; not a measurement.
{"property": "XPS core-level shifts at a defect", "host": "wurtzite GaN", "formula": "GaN", "space_group": "P6_3mc", "defect": "Al on a site of Ga next to an interstitial H", "symbol": "Al_Ga–H_i(-1)", "charge": -1, "series": ["Core-level shifts of Al in wurtzite GaN", "Core-level shifts of the host's atoms around a guest on a site of Ga next to an interstitial H in wurtzite GaN"], "method": "Every value is calculated by DFT, and not measured, in the plane-wave PAW program VASP 6.6.1. The cell has 156 sites, on a lattice from r²SCAN in our DFT code, with one mean-value k-point, a cutoff of 410 eV, a finer grid for the density than usual and the PAW files Al_GW, Ga_d_GW, H and N. The start is the lowest state of this charge in an earlier search of many sites, shapes and spins, in r²SCAN and HSE06. Its relaxation is in the meta-GGA r²SCAN, as a closed shell. That state's bonds, charges and core levels are used to choose at most three atoms, within 5.5 Å of the defect. On that structure, r²SCAN, the screened hybrid HSE06 and the GGA PBEsol give each one's binding energy as the difference of two total energies (ΔSCF), without and with a whole core hole. Its electron leaves the cell, the valence electrons relax, and the atoms and the other core electrons are held. The hole has no spin, and there is no spin–orbit coupling. Such an energy holds a constant of the PAW file, so only its shift is given, from a reference in the same supercell. Our own code aligns each cell with the perfect one by its far atoms' core levels, and takes out the potential of a charged defect's images, as Kumagai and Oba's point charges (Phys. Rev. B 89, 195205) in the crystal's calculated static permittivity. Bader charges are from critic2, with the smooth valence density summed in the whole density's basins, so they can differ from all-electron ones. The warm-ups start from neutral atoms' density, which in a charged cell draws a harmless warning from VASP's mixer (BRMIX).", "definitions": "A positive shift is to a higher binding energy. It's that between two peaks of one sample, with one Fermi level, in the limit of few defects. A defect that moves the Fermi level also moves all the peaks together, which isn't counted. A charged defect's own potential is counted, with no screening by free carriers or by a nearby defect of the other sign. The initial-state part is from the Kohn–Sham core level in the ground state, and the screening part is the rest, which is negative where the electrons screen the hole better than at the reference. The final state is the one that an SCF with a closed shell reached, and there are no satellites, widths or intensities. Few atoms lie beside a dilute defect, so a shift doesn't show that its peak could be seen. A small v is a vacancy.", "lab_check": "This method missed its lab check, whose mark was a mean miss of 25%. On 36 shifts of a host's atom with one or two known bonds changed, r²SCAN's mean miss was 0.63 eV, or 56% of the measured shifts' mean size (59% in HSE06 and 52% in PBEsol). Of the 34 that were measured at 0.3 eV or more, it gave 33 the right sign and 1 almost no shift, but it gave the smaller shift of Si–H in silicon the wrong sign. All are lines of O, C, Si, Ge or As, so no metal's line was checked, and none was measured at a lone defect in a bulk crystal. They are of the same bond at a surface, at an interface or in a film, where its strain, screening and charge differ. Our shift was too large in 13 of the 14 where our defect was charged (mostly O–H), and too small in 15 of the 22 where it was neutral. On 6 shifts between two forms of a guest, mostly in heavily doped or implanted samples, r²SCAN's mean miss was 2.55 eV (89%), with every sign right. Most of that miss is from two shifts in SiO₂ between forms of opposite charge, which it made about 2.5 times too large.", "known_error": "In our tests in r²SCAN, a cell about twice as large moved 35 shifts at 16 charged defects by a mean 0.02 eV (1.5% of their mean size) and at most 0.08, and 12 shifts at 6 neutral ones by a mean 0.04 eV (6%) and at most 0.15, at a deep defect in silicon. A cutoff of 600 eV with harder PAW files for the light elements moved 20 shifts by a mean 0.01 eV (0.7%). Like atoms' core levels in the perfect cells differ by up to 0.04 eV, and mostly by under 0.01, so a shift of under 0.1 eV means little. Searching 61 defects again, with three times the random moves, found a lower state at 7 of their 183 stable charges (4%).", "notes": ["H has no core level.", "In our tests on a few gas molecules, the frozen core of this PAW file for Al put two Al 2p shifts a mean 0.15 eV (12%) off all-electron ΔSCF's in PySCF."], "lines": [{"line": "Al 2p", "atom": "Al1", "which": "the defect's own Al", "neighbours_in_r²SCAN": "1 H at 1.76 Å and 4 N at 1.92 to 1.99 Å", "Bader_charge_in_r²SCAN_e": 2.42, "against": "the line of Al_Ga(0) in the same crystal", "shift_eV": {"r²SCAN": -0.63, "HSE06": -0.64, "PBEsol": -0.64}, "agreement_between_methods": "The three methods agree on the sign. They span 0.01 eV, or 2% of their mean size.", "parts_in_r²SCAN_eV": {"initial_state": -0.54, "screening": -0.09}, "alignment_and_images_included_in_r²SCAN_eV": -0.32, "reference_sites_in_r²SCAN": [{"neighbours": "4 N at 1.89 to 1.90 Å", "Bader_charge_e": 2.41}]}, {"line": "N 1s", "atom": "N6", "which": "the N whose bonds the defect changes most, or one of several such, which is on or near a site of its own, 1.9 Å from the nearest part of the defect", "neighbours_in_r²SCAN": "3 Ga at 1.91 to 1.97 Å and 1 Al at 1.92 Å", "Bader_charge_in_r²SCAN_e": -1.79, "against": "the line of N in the perfect crystal", "shift_eV": {"r²SCAN": -0.86, "HSE06": -0.88, "PBEsol": -0.84}, "agreement_between_methods": "The three methods agree on the sign. They span 0.04 eV, or 5% of their mean size.", "parts_in_r²SCAN_eV": {"initial_state": -0.97, "screening": 0.11}, "alignment_and_images_included_in_r²SCAN_eV": -0.32, "reference_sites_in_r²SCAN": [{"neighbours": "4 Ga at 1.95 Å", "Bader_charge_e": -1.61}]}, {"line": "Ga 2p", "atom": "Ga4", "which": "of the Ga at and around the defect, the one with the largest initial-state shift, which is on or near a site of its own, 1.8 Å from the nearest part of the defect", "neighbours_in_r²SCAN": "1 H at 1.84 Å and 4 N at 1.97 to 2.03 Å", "Bader_charge_in_r²SCAN_e": 1.63, "against": "the line of Ga in the perfect crystal", "shift_eV": {"r²SCAN": -0.68, "HSE06": -0.69, "PBEsol": -0.68}, "agreement_between_methods": "The three methods agree on the sign. They span 0.01 eV, or 1% of their mean size.", "parts_in_r²SCAN_eV": {"initial_state": -0.67, "screening": -0.01}, "alignment_and_images_included_in_r²SCAN_eV": -0.31, "reference_sites_in_r²SCAN": [{"neighbours": "4 N at 1.95 Å", "Bader_charge_e": 1.61}]}], "structure_in_r²SCAN": {"shape": "One Al lies on a 4-fold site of Ga, with 1 H at 1.76 Å and 4 N at 1.92 to 1.99 Å. One H lies between the sites, with 1 Al at 1.76 Å and 2 Ga at 1.84 Å. Those two atoms are 1.76 Å apart.", "largest_force_eV_per_Å": 0.03, "triplet_above_the_closed_shell_at_this_structure_and_k_point_eV": 2.54, "nearest_and_most_shifted_atoms": {"columns": "atom, x, y and z (Å from the defect's middle), Bader charge (e), and initial-state shift (eV; Al 2p, Ga 2p and N 1s) from its own site in the perfect crystal, or for one of the defect's own atoms from its reference", "rows": ["Al1 -0.713 -0.412 -0.311 +2.42 -0.54", "H2 0.713 0.412 0.312 -0.67 –", "Ga3 0.731 2.136 -0.322 +1.63 -0.67", "Ga4 2.214 -0.439 -0.324 +1.63 -0.67", "N5 -0.926 1.345 -1.050 -1.79 -0.97", "N6 0.700 -1.478 -1.051 -1.79 -0.97", "N7 -0.897 -0.516 1.606 -1.77 -0.72", "N8 -2.341 -1.352 -0.950 -1.76 -0.58", "N9 2.369 -0.516 1.651 -1.60 -0.53", "N10 0.740 2.313 1.652 -1.60 -0.52", "N11 2.398 1.382 -1.055 -1.61 -0.74", "Ga12 0.731 -1.396 2.233 +1.61 -0.33", "Ga13 -0.842 1.335 2.234 +1.61 -0.33", "Ga14 2.322 1.341 2.237 +1.61 -0.33", "Ga15 0.736 -1.425 -2.966 +1.61 -0.43", "Ga16 -0.864 1.351 -2.966 +1.61 -0.43"]}, "references": {"Al_Ga(0)": "One Al lies on a 4-fold site of Ga, with 4 N at 1.89 to 1.90 Å."}, "primitive_cell_Å": ["3.1839 0.0000 0.0000", "-1.5920 2.7574 0.0000", "0.0000 0.0000 5.1846"], "supercell_matrix": [[3, -1, 1], [-2, -3, 2], [1, -2, -2]], "nearest_image_Å": 12.6}, "run_times": ["r²SCAN relaxation in VASP, with core levels and a triplet's single point, 2 runs (156 to 157 atoms): 1,264 to 1,463 s each on 16 vCPUs (AMD EPYC).", "r²SCAN relaxation of the perfect cell in VASP, with core levels (156 atoms): 701 s on 16 vCPUs (AMD EPYC).", "r²SCAN single point in VASP, and its Bader charges in critic2, 3 runs (156 to 157 atoms): 481 to 752 s each on 16 vCPUs (AMD EPYC).", "r²SCAN single points without a core hole and with each, in VASP, from a semilocal warm-up, 4 runs (156 to 157 atoms): 733 to 1,314 s each on 16 vCPUs (AMD EPYC).", "HSE06 single point without a core hole, in VASP, from a semilocal warm-up, 3 runs (156 to 157 atoms): 2,223 to 3,015 s each on 16 vCPUs (AMD EPYC, Intel Xeon).", "HSE06 single point with a core hole, in VASP, from a semilocal warm-up, 6 runs (156 to 157 atoms): 1,786 to 2,909 s each on 16 vCPUs (AMD EPYC, Intel Xeon).", "PBEsol single points without a core hole and with each, in VASP, from a semilocal warm-up, 4 runs (156 to 157 atoms): 486 to 1,213 s each on 16 vCPUs (AMD EPYC).", "PBEsol single point without a core hole, in VASP, from a semilocal warm-up (156 atoms): 181 s on 16 vCPUs (Intel Xeon)."]}